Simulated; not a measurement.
{"formula": "Ag2GeO2F2", "space_group": "C2/m", "property": "Bader charges", "method": {"name": "r²SCAN, with Bader's analysis of the density", "program": "our DFT code", "known_error": "In our tests on over 100 crystals, our DFT code's and VASP's mean charges of an element differed by 0.01 e in the median, and by about 0.3 e at most, in perchlorates, where our DFT code's match a calculation with all the electrons."}, "notes": ["A Bader charge is not an oxidation state: in a salt it's usually smaller, and in an alloy it also counts how the atoms share the space.", "Our own script averages the atoms' charges, and gives any maximum of the density on a bond between two like atoms of a non-metal or metalloid to those atoms.", "The remaining notes are on the crystal's structure and ground state.", "r²SCAN puts Cu's and Ag's filled d levels too high, so such a compound's gap is typically 0.8 to 1.5 eV too narrow, and can close."], "structure": {"cell": {"a": 10.661, "b": 2.803, "c": 6.484, "beta": 118.59}, "sites": [["Ag", "4i", 0.1542, 0, 0.6872], ["Ge", "2a", 0, 0, 0], ["O", "4i", 0.3996, 0, 0.0495], ["F", "4i", 0.1359, 0, 0.3203]], "relaxed_in": "r²SCAN", "starting_structure": "a calculated one from the Alexandria database"}, "values": {"mean_charges_e": {"Ag": 0.71, "Ge": 2.57, "O": -1.24, "F": -0.75}, "mean_basin_volumes_Å3": {"Ag": 16.9, "Ge": 6.0, "O": 11.4, "F": 11.2}}, "ground_state": {"method": "r²SCAN", "program": "our DFT code", "energy_above_hull_meV_per_atom": 32, "magnetic_order": "none"}, "run_times": {"this_property": ["Our DFT code, r²SCAN single point with Bader charges (7 atoms, 432 k-points): 14 s on 4 vCPUs (AMD EPYC)."]}}